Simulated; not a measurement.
{"formula": "Gd2Co17", "space_group": "R-3m", "property": "Bader charges", "method": {"name": "r²SCAN, with Bader's analysis of the density", "program": "our DFT code", "known_error": "In our tests on over 100 crystals, our DFT code's and VASP's mean charges of an element differed by 0.01 e in the median, and by about 0.3 e at most, in perchlorates, where our DFT code's match a calculation with all the electrons."}, "notes": ["Sites are numbered by element in the order of the structure's list, and are given only where an element's atoms differ by 0.05 e or more.", "A Bader charge is not an oxidation state: in a salt it's usually smaller, and in an alloy it also counts how the atoms share the space.", "Our own script averages the atoms' charges, and gives any maximum of the density on a bond between two like atoms of a non-metal or metalloid to those atoms.", "Electrons between the atoms, as in an electride, count as an atom's unless the density has a maximum there.", "The remaining notes are on the crystal's structure and ground state.", "r²SCAN can give a metal moments that are too large, or that the real one lacks, and can choose the wrong order."], "values": {"mean_charges_e": {"Gd": 1.51, "Co": -0.18}, "charges_of_unlike_sites_e": {"Co1": 0.01, "Co2": -0.2, "Co3": -0.16, "Co4": -0.25}, "mean_basin_volumes_Å3": {"Gd": 15.9, "Co": 12.2}}, "structure": {"cell": {"a": 8.29, "c": 12.095}, "sites": [["Gd", "6c", 0, 0, 0.3441], ["Co", "6c", 0, 0, 0.0944], ["Co", "9d", 0.5, 0, 0.5], ["Co", "18f", 0.2895, 0, 0], ["Co", "18h", 0.165, 0.835, 0.1773]], "relaxed_in": "r²SCAN", "starting_structure": "a measured one from the Crystallography Open Database"}, "ground_state": {"method": "r²SCAN", "program": "our DFT code", "energy_above_hull_meV_per_atom": 0, "magnetic_order": "ferrimagnetic"}, "run_times": {"this_property": ["Our DFT code, r²SCAN single point with Bader charges (19 atoms, 400 k-points, spin-polarised): 1.7 min on 16 vCPUs (AMD EPYC)."]}}